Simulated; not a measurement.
{"series": "Ions by the loss of SiH3 from GeHₙ(SiH3), in the gas", "what_changes": "the number of H ligands, n", "about": "These values are gathered from the members' own records, and the series may have further members that aren't given here. A pair of members is compared in the methods that have both. The methods disagree on it if two put it in opposite orders, each by more than any stated margin, and it's otherwise too close to tell if one is within that margin. Signs are counted likewise. A percentage is null where the mean size is within the margin. Agreement between methods doesn't show that they're right.", "quantities": [{"quantity": "the threshold at 0 K of dissociative attachment, with the electron on what is lost, in eV", "methods_and_checks": ["A threshold is the least energy that an electron has to bring for the parts at rest, with no barrier or resonance calculated, and a negative one means that the step gives out energy. Single points in PySCF, in a triple-zeta basis with diffuse functions (quadruple zeta for CCSD(T)), on ωB97X-D3(BJ) structures, with a shared spin–orbit shift and, unless the value is vertical, zero-point energy. A member may never have been made. Each ion has the lowest form that any start reached. Other isomers weren't searched for, and may lie lower. Thresholds of attachment aren't checked against measurements."], "members": [{"member": "e⁻ + Ge(SiH3) → Ge + SiH3⁻", "note": "One determinant may give only part of the spin–orbit lowering of the free Ge, so thresholds that produce it may be too high.", "ωB97M-V": 0.91, "PBE0-D3(BJ)": 1.04, "r²SCAN-D4": 1.03, "B2GP-PLYP-D3(BJ)": 1.1, "CCSD(T)": 0.93}, {"member": "e⁻ + GeH(SiH3) → GeH + SiH3⁻", "ωB97M-V": 0.98, "PBE0-D3(BJ)": 1.09, "r²SCAN-D4": 1.04, "B2GP-PLYP-D3(BJ)": 1.17, "CCSD(T)": 1.03}, {"member": "e⁻ + GeH2(SiH3) → GeH2 + SiH3⁻", "ωB97M-V": 0.57, "PBE0-D3(BJ)": 0.84, "r²SCAN-D4": 0.91, "B2GP-PLYP-D3(BJ)": 0.87, "CCSD(T)": 0.69}, {"member": "e⁻ + GeH3(SiH3) → GeH3 + SiH3⁻", "ωB97M-V": 1.66, "PBE0-D3(BJ)": 1.73, "r²SCAN-D4": 1.66, "B2GP-PLYP-D3(BJ)": 1.87, "CCSD(T)": 1.73}], "agreement": {"margin": 0.05, "all methods": {"on_each_member's_sign": {"agree": 4, "disagree": 0}, "on_each_pair's_order": {"agree": 5, "disagree": 0, "too_close_to_tell": 1}}, "PBE0-D3(BJ) against ωB97M-V": {"on_each_member's_sign": {"agree": 4, "disagree": 0}, "on_each_pair's_order": {"agree": 5, "disagree": 0, "too_close_to_tell": 1}, "mean_difference": 0.145, "mean_absolute_difference_as_percent_of_the_mean_size": 14.1, "mean_absolute_difference_in_changes_between_members_as_percent_of_their_mean_size": 18.6}, "r²SCAN-D4 against ωB97M-V": {"on_each_member's_sign": {"agree": 4, "disagree": 0}, "on_each_pair's_order": {"agree": 5, "disagree": 0, "too_close_to_tell": 1}, "mean_difference": 0.13, "mean_absolute_difference_as_percent_of_the_mean_size": 12.6, "mean_absolute_difference_in_changes_between_members_as_percent_of_their_mean_size": 32.3}, "B2GP-PLYP-D3(BJ) against ωB97M-V": {"on_each_member's_sign": {"agree": 4, "disagree": 0}, "on_each_pair's_order": {"agree": 6, "disagree": 0}, "mean_difference": 0.223, "mean_absolute_difference_as_percent_of_the_mean_size": 21.6, "mean_absolute_difference_in_changes_between_members_as_percent_of_their_mean_size": 10.5}, "CCSD(T) against ωB97M-V": {"on_each_member's_sign": {"agree": 4, "disagree": 0}, "on_each_pair's_order": {"agree": 6, "disagree": 0}, "mean_difference": 0.065, "mean_absolute_difference_as_percent_of_the_mean_size": 6.3, "mean_absolute_difference_in_changes_between_members_as_percent_of_their_mean_size": 9.6}}}, {"quantity": "the threshold at 0 K of dissociative ionisation, in eV", "methods_and_checks": ["A threshold is the least energy that an electron has to bring for the parts at rest, with no barrier or resonance calculated, and a negative one means that the step gives out energy. Single points in PySCF, in a triple-zeta basis with diffuse functions (quadruple zeta for CCSD(T)), on ωB97X-D3(BJ) structures, with a shared spin–orbit shift and, unless the value is vertical, zero-point energy. A member may never have been made. Each ion has the lowest form that any start reached. Other isomers weren't searched for, and may lie lower. The check that follows covers only the members that are marked as within it. On 16 measured thresholds of dissociative ionisation (of halomethanes, three hydrides and three carbonyls), ωB97M-V is off by a mean of 0.25 eV (2.1%), which passes the limit of 3% that was set beforehand, as do its trends."], "members": [{"member": "e⁻ + Ge(SiH3) → Ge⁺ + SiH3 + 2 e⁻", "ωB97M-V": 10.02, "PBE0-D3(BJ)": 10.18, "r²SCAN-D4": 10.26, "B2GP-PLYP-D3(BJ)": 10.06, "CCSD(T)": 10.1}, {"member": "e⁻ + GeH(SiH3) → GeH⁺ + SiH3 + 2 e⁻", "ωB97M-V": 10.11, "PBE0-D3(BJ)": 10.25, "r²SCAN-D4": 10.31, "B2GP-PLYP-D3(BJ)": 10.15, "CCSD(T)": 10.18}, {"member": "e⁻ + GeH2(SiH3) → GeH2⁺ (as loosely held pieces) + SiH3 + 2 e⁻", "note": "GeH2⁺ has 2 stretched or broken Ge–H bonds (2.19 Å) and 1 new H–H contact at a bonding distance (0.77 Å). Without the long bonds, its pieces are Ge (Hirshfeld charge +0.82) and H2 (Hirshfeld charge +0.18). So this value isn't comparable with an intact ion's.", "ωB97M-V": 10.76, "PBE0-D3(BJ)": 10.96, "r²SCAN-D4": 11.08, "B2GP-PLYP-D3(BJ)": 10.86, "CCSD(T)": 10.95}, {"member": "e⁻ + GeH3(SiH3) → GeH3⁺ + SiH3 + 2 e⁻", "ωB97M-V": 11.0, "PBE0-D3(BJ)": 11.06, "r²SCAN-D4": 11.08, "B2GP-PLYP-D3(BJ)": 11.01, "CCSD(T)": 11.08}], "agreement": {"margin": 0.05, "all methods": {"on_each_member's_sign": {"agree": 4, "disagree": 0}, "on_each_pair's_order": {"agree": 4, "disagree": 0, "too_close_to_tell": 2}}, "PBE0-D3(BJ) against ωB97M-V": {"on_each_member's_sign": {"agree": 4, "disagree": 0}, "on_each_pair's_order": {"agree": 6, "disagree": 0}, "mean_difference": 0.14, "mean_absolute_difference_as_percent_of_the_mean_size": 1.3, "mean_absolute_difference_in_changes_between_members_as_percent_of_their_mean_size": 12.3}, "r²SCAN-D4 against ωB97M-V": {"on_each_member's_sign": {"agree": 4, "disagree": 0}, "on_each_pair's_order": {"agree": 4, "disagree": 0, "too_close_to_tell": 2}, "mean_difference": 0.21, "mean_absolute_difference_as_percent_of_the_mean_size": 2.0, "mean_absolute_difference_in_changes_between_members_as_percent_of_their_mean_size": 21.2}, "B2GP-PLYP-D3(BJ) against ωB97M-V": {"on_each_member's_sign": {"agree": 4, "disagree": 0}, "on_each_pair's_order": {"agree": 6, "disagree": 0}, "mean_difference": 0.0475, "mean_absolute_difference_as_percent_of_the_mean_size": 0.5, "mean_absolute_difference_in_changes_between_members_as_percent_of_their_mean_size": 7.5}, "CCSD(T) against ωB97M-V": {"on_each_member's_sign": {"agree": 4, "disagree": 0}, "on_each_pair's_order": {"agree": 6, "disagree": 0}, "mean_difference": 0.105, "mean_absolute_difference_as_percent_of_the_mean_size": 1.0, "mean_absolute_difference_in_changes_between_members_as_percent_of_their_mean_size": 10.0}}}, {"quantity": "the threshold at 0 K of dissociative attachment, with the electron on what remains, in eV", "methods_and_checks": ["A threshold is the least energy that an electron has to bring for the parts at rest, with no barrier or resonance calculated, and a negative one means that the step gives out energy. Single points in PySCF, in a triple-zeta basis with diffuse functions (quadruple zeta for CCSD(T)), on ωB97X-D3(BJ) structures, with a shared spin–orbit shift and, unless the value is vertical, zero-point energy. A member may never have been made. Each ion has the lowest form that any start reached. Other isomers weren't searched for, and may lie lower. Thresholds of attachment aren't checked against measurements."], "members": [{"member": "e⁻ + Ge(SiH3) → Ge⁻ + SiH3", "ωB97M-V": 1.2, "PBE0-D3(BJ)": 1.05, "r²SCAN-D4": 0.87, "B2GP-PLYP-D3(BJ)": 1.18, "CCSD(T)": 1.03}, {"member": "e⁻ + GeH(SiH3) → GeH⁻ + SiH3", "ωB97M-V": 1.37, "PBE0-D3(BJ)": 1.19, "r²SCAN-D4": 0.96, "B2GP-PLYP-D3(BJ)": 1.34, "CCSD(T)": 1.25}, {"member": "e⁻ + GeH2(SiH3) → GeH2⁻ + SiH3", "ωB97M-V": 1.01, "PBE0-D3(BJ)": 1.0, "r²SCAN-D4": 0.89, "B2GP-PLYP-D3(BJ)": 1.09, "CCSD(T)": 1.0}, {"member": "e⁻ + GeH3(SiH3) → GeH3⁻ + SiH3", "ωB97M-V": 1.47, "PBE0-D3(BJ)": 1.47, "r²SCAN-D4": 1.35, "B2GP-PLYP-D3(BJ)": 1.59, "CCSD(T)": 1.49}], "agreement": {"margin": 0.05, "all methods": {"on_each_member's_sign": {"agree": 4, "disagree": 0}, "on_each_pair's_order": {"agree": 5, "disagree": 0, "too_close_to_tell": 1}}, "PBE0-D3(BJ) against ωB97M-V": {"on_each_member's_sign": {"agree": 4, "disagree": 0}, "on_each_pair's_order": {"agree": 5, "disagree": 0, "too_close_to_tell": 1}, "mean_difference": -0.085, "mean_absolute_difference_as_percent_of_the_mean_size": 6.7, "mean_absolute_difference_in_changes_between_members_as_percent_of_their_mean_size": 43.9}, "r²SCAN-D4 against ωB97M-V": {"on_each_member's_sign": {"agree": 4, "disagree": 0}, "on_each_pair's_order": {"agree": 5, "disagree": 0, "too_close_to_tell": 1}, "mean_difference": -0.245, "mean_absolute_difference_as_percent_of_the_mean_size": 19.4, "mean_absolute_difference_in_changes_between_members_as_percent_of_their_mean_size": 69.7}, "B2GP-PLYP-D3(BJ) against ωB97M-V": {"on_each_member's_sign": {"agree": 4, "disagree": 0}, "on_each_pair's_order": {"agree": 6, "disagree": 0}, "mean_difference": 0.0375, "mean_absolute_difference_as_percent_of_the_mean_size": 5.0, "mean_absolute_difference_in_changes_between_members_as_percent_of_their_mean_size": 35.5}, "CCSD(T) against ωB97M-V": {"on_each_member's_sign": {"agree": 4, "disagree": 0}, "on_each_pair's_order": {"agree": 5, "disagree": 0, "too_close_to_tell": 1}, "mean_difference": -0.07, "mean_absolute_difference_as_percent_of_the_mean_size": 6.3, "mean_absolute_difference_in_changes_between_members_as_percent_of_their_mean_size": 43.9}}}]}